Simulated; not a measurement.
{"subject": "A step of wet etching: the Ge–Si bond of GeH(OH)₂–SiH₃, attacked in water by F⁻ with NH₄⁺, with 3 further water molecules", "context": "The cluster is a free molecule that stands for one site of SiGe, with no lattice to hold it. The etchant is met in ammonium fluoride. Clusters and etchants are crossed systematically, so this needn't be a workable etch, and one step's rate isn't a film's etch rate.", "cluster_smiles": "[OH][GeH:1]([OH])[SiH3:2]", "etchant_smiles": "[F-:3].[NH4+]", "numbered_atoms": "1 is the centre, 2 leaves it, and 3 or an atom like it attacks. Protons on N, O, S and halogens are free to move, so the names are of the starting forms.", "total_charge": 0, "method": {"search": "A learned potential (OrbMol-v2), with a correction for the solvent that we fitted to DFT, searched at random for the complexes, intermediates and saddles, with protons passing directly or by way of the other molecules. It kept only paths on which the named etchant breaks the named bond, though a water may bind the centre too, and which leave the cluster's other bonds whole. So an attack by another of the molecules, on another bond or on a capping group may be faster. Most of that search ran on a quicker network that we taught to copy the potential, which then refined the lowest. All structures are closed shells, so no path by way of radicals, or of the solid's own electrons and holes, was searched.", "structures_and_vibrations": "B3LYP-D4 in PySCF, in a C-PCM continuum of water with SMD's radii (but at least 2 Å for metals), then converged the lowest candidates, followed each saddle downhill to both its ends by relaxations in short steps, and gave the vibrations, by differences of its forces. Its basis is def2-SVP on H to F, and def2-TZVP on heavier atoms without the main groups' f functions, with diffuse functions on N, chalcogens and halogens. Every structure, vibration and energy here is from DFT or beyond. ", "energies": "Final energies are single points by PySCF, in the def2-TZVPD basis with density fitting, in SMD's continuum of water at 25 °C, with SMD18's radii for Br and I and at least 2 Å for each metal. Elements past Kr have def2's scalar-relativistic core potentials, and there is no other relativity, no spin–orbit coupling and no counterpoise correction. The second continuum is C-PCM, with 1.2 times the van der Waals radii (1.32 Å for H, and at least 2.4 Å for metals) and no surface tensions. The values in a vacuum are on the same structures. There most ions with two or more negative charges don't bind their last electrons, which only the basis holds in. CCSD(T) is a composite estimate of its basis limit in a vacuum, with ωB97M-V's solvation energy added: Hartree–Fock in quadruple zeta, MP2's correlation extrapolated from triple and quadruple zeta (both by PySCF), and Psi4's DLPNO-CCSD(T) less its local MP2 in triple zeta, with its normal cut-offs, but for a tight one on pairs and looser ones on triples. The bases are jun-cc-pV(n+d)Z for H, B to F and Al to Cl, cc-pwCVnZ for the d block, and aug-cc-pwCVnZ less its highest diffuse shell for the heavier p block, with core potentials from Cu on. The d block's outer cores and the heavier p block's d shells are correlated, and other cores are frozen. On 14 small reactions of ours, the local approximation was 0.014 eV (0.6% of their mean size) from canonical CCSD(T) on average, and at most 0.04 eV (3%), and bound every complex a little too weakly.", "charges_and_bond_orders": "Charges, Wiberg's bond orders (both in intrinsic atomic orbitals) and frontier levels are ωB97M-V's in SMD. Atoms are numbered by their lines in that point's own structure, and angles are in degrees.", "free_energies": "A free energy adds to each method's energy the zero-point and thermal terms of a rigid rotor and harmonic oscillator, with Grimme's free-rotor entropy for soft modes, at 1 mol/L. Each state is the lowest arrangement that was found for it, with no symmetry number or entropy of conformers, so values are for one bond. Changes of conformer and of hydrogen bonds, the moves of protons away from an intermediate's centre or within the reactants' and products' complexes, and a metal's uptake of water are all taken to be fast.", "barriers_and_rates": "The barrier is the largest rise in free energy along the path, from the separate reactants, their complex, or any intermediate that is reached before that rise's top. B3LYP-D4, with estimated thermal terms, judges which minima off the path are so reached. But where such a minimum seemed deep enough to raise the barrier, and its way in lay within about 30 kJ/mol of that top, ωB97M-V at 25 °C settles it for all methods. Every method's barrier is along the path that is lowest by ωB97M-V, which needn't be its own lowest. Rates are Eyring's, with no tunnelling or recrossing. The continuum is that of pure water at 25 °C at every temperature, which is a rough stand-in for a hot or concentrated bath, and its own entropy is counted in the energy. Bringing molecules together costs a gas's entropy here, so a barrier from the separate reactants probably grows too fast with temperature, by roughly 15 kJ/mol in 100 K, and these rates give no reliable activation energy."}, "known_errors": "These calculations missed their check against measurements, in every method. On 31 measured rates of molecules in water, ωB97M-V's barriers are 13 kJ/mol (17%) off on average, which is over a hundredfold in rate. It orders 49 of 53 clearly different pairs of molecules' rates rightly, but its differences are about as far off as the measured ones are large. Against 19 etch rates of Si, Ge and their compounds, each taken as one site's barrier, it's 27 kJ/mol (30%) off, and orders only 16 of 21 clear pairs rightly, so it doesn't predict selectivities. Its 22 activation energies are 30 kJ/mol (51%) too low on average. No molecule tested an oxidation, fluoride's attack on Si, or any bond of Si or Ge but Si–O, and nothing tested HfO₂, ZrO₂, a low-k film or any III–V compound but AlN. For bonds of Ge, ωB97M-V rightly makes SiGe slower than Si in TMAH, but with a barrier 40 kJ/mol (46%) too high. That of Ge in H₂O₂ is 57 (83%) too high, which wrongly makes it slower than Si there, though it really etches far faster. In our own tests, three new searches in place of the one, with an earlier and less thorough way of following them up, moved 102 barriers by 4 kJ/mol (6%) on average, 13 of them by over 10, and by at most 26. Converging and vibrating the structures again in a triple-zeta basis on every atom moved 21 smaller cases' barriers by 1.2 kJ/mol (1.4%) on average, and by at most 4. The forces leave out the grid's response. Adding it, on a finer grid, moved 34 structures' free energies by 0.3 kJ/mol on average (0.4% of a typical barrier), and by at most 3.", "separate_reactants": {"about": "The zero of every level is the cluster alone at 1 mol/L, and the etchant together with its waters at 1 mol/L, each in the continuum. That leaves out the coming together of F⁻ and NH₄⁺ from a dilute bath, whose free energy is −6 kJ/mol by ωB97M-V at 1 mol/L, from three waters round each. The etchant's waters are arranged as in a further search, for forms with fewer hydrogen bonds, whose softer vibrations lower the free energy. ", "cluster": {"centre": "Ge2", "centre's_charge": 1.02, "centre's_neighbours": [{"atoms": "Ge2–Si4", "group": "SiH₃, which leaves", "length_ang": 2.389, "bond_order": 0.96, "charge": 0.44}, {"atoms": "Ge2–O1", "group": "OH", "length_ang": 1.821, "bond_order": 0.75, "charge": -0.89, "hydrogen_bonds_accepted": 0, "angle_from_the_leaving_atom": 106}, {"atoms": "Ge2–O3", "group": "OH", "length_ang": 1.821, "bond_order": 0.75, "charge": -0.89, "hydrogen_bonds_accepted": 0, "angle_from_the_leaving_atom": 106}, {"atoms": "Ge2–H6", "group": "H", "length_ang": 1.54, "bond_order": 0.91, "charge": -0.11, "angle_from_the_leaving_atom": 122}], "highest_filled_eV": -10.414, "lowest_empty_eV": 0.973}, "etchant_with_its_waters": {"molecules": "F⁻ + NH₄⁺ + 3 H₂O", "highest_filled_eV": -11.274, "imaginary_modes_counted_as_real_per_cm": ["50i", "33i", "23i", "15i"]}}, "mechanism": "associative: the centre takes a new group, and the bond breaks afterwards", "lowest_path_found": [{"point": "the reactants' complex", "molecules": "GeSiH₆O₂ + F⁻ + NH₄⁺ + 3 H₂O", "free_energy_at_25_C_kJ_per_mol": {"ωB97M-V": 30.2, "PBE0-D3(BJ)": 20.6, "r²SCAN-D4": 19.8, "LC-ωPBE-D3(BJ)": 32.7, "ωB97M-V in C-PCM": 17.7}, "energy_without_thermal_terms_by_ωB97M-V_kJ_per_mol": -52.5, "centre": "Ge2", "centre's_charge": 1.0, "centre's_neighbours": [{"atoms": "Ge2–Si4", "group": "SiH₃, which leaves", "length_ang": 2.401, "bond_order": 0.94, "charge": 0.41}, {"atoms": "Ge2–O1", "group": "OH", "length_ang": 1.818, "bond_order": 0.75, "charge": -0.88, "hydrogen_bonds_accepted": 1, "angle_from_the_leaving_atom": 111}, {"atoms": "Ge2–O3", "group": "OH", "length_ang": 1.818, "bond_order": 0.74, "charge": -0.86, "hydrogen_bonds_accepted": 1, "angle_from_the_leaving_atom": 109}, {"atoms": "Ge2–H11", "group": "H", "length_ang": 1.534, "bond_order": 0.93, "charge": -0.09, "angle_from_the_leaving_atom": 120}]}, {"point": "saddle 1", "what": "Between the two ends of its descents, Ge2–F5 forms.", "unstable_mode_per_cm": "60i", "that_mode_mostly_changes": ["Ge2–F5"], "free_energy_at_25_C_kJ_per_mol": {"ωB97M-V": 53.4, "PBE0-D3(BJ)": 49.4, "r²SCAN-D4": 48.6, "LC-ωPBE-D3(BJ)": 56.7, "ωB97M-V in C-PCM": 40.4}, "energy_without_thermal_terms_by_ωB97M-V_kJ_per_mol": -26.1, "centre": "Ge2", "centre's_charge": 1.01, "centre's_neighbours": [{"atoms": "Ge2–Si4", "group": "SiH₃, which leaves", "length_ang": 2.386, "bond_order": 0.95, "charge": 0.42}, {"atoms": "Ge2–O1", "group": "OH", "length_ang": 1.839, "bond_order": 0.71, "charge": -0.85, "hydrogen_bonds_accepted": 1, "angle_from_the_leaving_atom": 105}, {"atoms": "Ge2–O3", "group": "OH", "length_ang": 1.829, "bond_order": 0.7, "charge": -0.88, "hydrogen_bonds_accepted": 1, "angle_from_the_leaving_atom": 114}, {"atoms": "Ge2–F5", "group": "F", "length_ang": 2.724, "bond_order": 0.08, "charge": -0.74, "hydrogen_bonds_accepted": 2, "angle_from_the_leaving_atom": 74}, {"atoms": "Ge2–H11", "group": "H", "length_ang": 1.54, "bond_order": 0.91, "charge": -0.11, "angle_from_the_leaving_atom": 121}]}, {"point": "intermediate 1", "what": "an adduct", "molecules": "GeSiH₆O₂F⁻ + NH₄⁺ + 3 H₂O", "free_energy_at_25_C_kJ_per_mol": {"ωB97M-V": 39.8, "PBE0-D3(BJ)": 39.0, "r²SCAN-D4": 35.5, "LC-ωPBE-D3(BJ)": 46.8, "ωB97M-V in C-PCM": 25.4}, "energy_without_thermal_terms_by_ωB97M-V_kJ_per_mol": -39.5, "centre": "Ge2", "centre's_charge": 1.03, "centre's_neighbours": [{"atoms": "Ge2–Si4", "group": "SiH₃, which leaves", "length_ang": 2.389, "bond_order": 0.94, "charge": 0.4}, {"atoms": "Ge2–O1", "group": "OH", "length_ang": 1.91, "bond_order": 0.58, "charge": -0.89, "hydrogen_bonds_accepted": 1, "angle_from_the_leaving_atom": 96}, {"atoms": "Ge2–O3", "group": "OH", "length_ang": 1.846, "bond_order": 0.68, "charge": -0.86, "hydrogen_bonds_accepted": 1, "angle_from_the_leaving_atom": 120}, {"atoms": "Ge2–F5", "group": "F", "length_ang": 2.117, "bond_order": 0.28, "charge": -0.69, "hydrogen_bonds_accepted": 1, "angle_from_the_leaving_atom": 83}, {"atoms": "Ge2–H11", "group": "H", "length_ang": 1.539, "bond_order": 0.9, "charge": -0.12, "angle_from_the_leaving_atom": 125}]}, {"point": "saddle 2", "what": "Between the two ends of its descents, Ge2–Si4 breaks.", "unstable_mode_per_cm": "84i", "that_mode_mostly_changes": ["Ge2–Si4"], "free_energy_at_25_C_kJ_per_mol": {"ωB97M-V": 149.3, "PBE0-D3(BJ)": 144.5, "r²SCAN-D4": 143.5, "LC-ωPBE-D3(BJ)": 168.2, "ωB97M-V in C-PCM": 136.5}, "energy_without_thermal_terms_by_ωB97M-V_kJ_per_mol": 72.7, "centre": "Ge2", "centre's_charge": 1.51, "centre's_neighbours": [{"atoms": "Ge2–Si4", "group": "SiH₃, which leaves", "length_ang": 3.545, "bond_order": 0.12, "charge": -0.27}, {"atoms": "Ge2–O1", "group": "OH", "length_ang": 1.78, "bond_order": 0.78, "charge": -0.87, "hydrogen_bonds_accepted": 1, "angle_from_the_leaving_atom": 92}, {"atoms": "Ge2–O3", "group": "OH", "length_ang": 1.794, "bond_order": 0.74, "charge": -0.85, "hydrogen_bonds_accepted": 1, "angle_from_the_leaving_atom": 69}, {"atoms": "Ge2–F5", "group": "F", "length_ang": 1.788, "bond_order": 0.59, "charge": -0.6, "hydrogen_bonds_accepted": 0, "angle_from_the_leaving_atom": 166}, {"atoms": "Ge2–H11", "group": "H", "length_ang": 1.52, "bond_order": 0.88, "charge": -0.08, "angle_from_the_leaving_atom": 78}]}, {"point": "intermediate 2", "what": "an intermediate with the bond broken and a new group on the centre", "molecules": "GeH₃O₂F + SiH₃⁻ + NH₄⁺ + 3 H₂O", "free_energy_at_25_C_kJ_per_mol": {"ωB97M-V": 135.3, "PBE0-D3(BJ)": 129.5, "r²SCAN-D4": 126.3, "LC-ωPBE-D3(BJ)": 154.1, "ωB97M-V in C-PCM": 126.6}, "energy_without_thermal_terms_by_ωB97M-V_kJ_per_mol": 65.0, "centre": "Ge2", "centre's_charge": 1.54, "centre's_neighbours": [{"atoms": "Ge2–Si4", "group": "SiH₃, which leaves", "length_ang": 4.25, "bond_order": 0, "charge": -0.27}, {"atoms": "Ge2–O1", "group": "OH", "length_ang": 1.762, "bond_order": 0.85, "charge": -0.89, "hydrogen_bonds_accepted": 0, "angle_from_the_leaving_atom": 80}, {"atoms": "Ge2–O3", "group": "OH", "length_ang": 1.779, "bond_order": 0.78, "charge": -0.86, "hydrogen_bonds_accepted": 1, "angle_from_the_leaving_atom": 47}, {"atoms": "Ge2–F5", "group": "F", "length_ang": 1.797, "bond_order": 0.58, "charge": -0.58, "hydrogen_bonds_accepted": 1, "angle_from_the_leaving_atom": 143}, {"atoms": "Ge2–H11", "group": "H", "length_ang": 1.519, "bond_order": 0.9, "charge": -0.08, "angle_from_the_leaving_atom": 104}]}, {"point": "saddle 3", "what": "Between the two ends of its descents, H10 moves from O1 to Si4.", "unstable_mode_per_cm": "977i", "that_mode_mostly_changes": ["O1–H10", "Si4–H10"], "free_energy_at_25_C_kJ_per_mol": {"ωB97M-V": 141.3, "PBE0-D3(BJ)": 131.9, "r²SCAN-D4": 124.2, "LC-ωPBE-D3(BJ)": 157.5, "ωB97M-V in C-PCM": 131.2}, "energy_without_thermal_terms_by_ωB97M-V_kJ_per_mol": 75.7, "centre": "Ge2", "centre's_charge": 1.51, "centre's_neighbours": [{"atoms": "Ge2–Si4", "group": "SiH₃, which leaves", "length_ang": 4.228, "bond_order": 0, "charge": -0.06}, {"atoms": "Ge2–O1", "group": "OH", "length_ang": 1.753, "bond_order": 0.87, "charge": -0.91, "hydrogen_bonds_accepted": 1, "angle_from_the_leaving_atom": 39}, {"atoms": "Ge2–O3", "group": "OH", "length_ang": 1.775, "bond_order": 0.82, "charge": -0.89, "hydrogen_bonds_accepted": 0, "angle_from_the_leaving_atom": 144}, {"atoms": "Ge2–F5", "group": "F", "length_ang": 1.813, "bond_order": 0.55, "charge": -0.59, "hydrogen_bonds_accepted": 1, "angle_from_the_leaving_atom": 74}, {"atoms": "Ge2–H11", "group": "H", "length_ang": 1.522, "bond_order": 0.89, "charge": -0.09, "angle_from_the_leaving_atom": 104}], "other_changing_bonds": [{"atoms": "O1–H10", "length_ang": 1.177, "bond_order": 0.45}, {"atoms": "Si4–H10", "length_ang": 1.903, "bond_order": 0.48}]}, {"point": "the products' complex", "molecules": "GeH₂O₂F⁻ + SiH₄ + NH₄⁺ + 3 H₂O", "free_energy_at_25_C_kJ_per_mol": {"ωB97M-V": 31.9, "PBE0-D3(BJ)": 39.1, "r²SCAN-D4": 25.0, "LC-ωPBE-D3(BJ)": 41.9, "ωB97M-V in C-PCM": 19.9}, "energy_without_thermal_terms_by_ωB97M-V_kJ_per_mol": -32.9, "centre": "Ge2", "centre's_charge": 1.48, "centre's_neighbours": [{"atoms": "Ge2–Si4", "group": "SiH₄, which leaves", "length_ang": 4.147, "bond_order": 0, "charge": 0.57}, {"atoms": "Ge2–O1", "group": "OH", "length_ang": 1.791, "bond_order": 0.76, "charge": -0.9, "hydrogen_bonds_accepted": 0}, {"atoms": "Ge2–O3", "group": "O", "length_ang": 1.724, "bond_order": 1.01, "charge": -1.03, "hydrogen_bonds_accepted": 2}, {"atoms": "Ge2–F5", "group": "F", "length_ang": 1.815, "bond_order": 0.55, "charge": -0.62, "hydrogen_bonds_accepted": 0}, {"atoms": "Ge2–H11", "group": "H", "length_ang": 1.528, "bond_order": 0.88, "charge": -0.12}]}], "barrier": {"at_25_C_kJ_per_mol": {"ωB97M-V": 149.3, "PBE0-D3(BJ)": 144.5, "r²SCAN-D4": 143.5, "LC-ωPBE-D3(BJ)": 168.2, "ωB97M-V in C-PCM": 136.5}, "range_over_the_methods_kJ_per_mol": 31.7, "that_range_as_percent_of_ωB97M-V's_barrier": 21, "by_ωB97M-V_it_runs": "from the separate reactants to saddle 2", "its_parts_by_ωB97M-V_kJ_per_mol": {"energy_in_a_vacuum": 16.4, "the_continuum": 56.3, "zero_point_energy": 11.5, "thermal_enthalpy": -7.2, "minus_T_times_entropy": 72.3}, "the_same_rise_by_the_structures'_B3LYP-D4_kJ_per_mol": 165.0}, "rates": [{"celsius": 25, "barrier_by_ωB97M-V_kJ_per_mol": 149.3, "log10_of_the_rate_per_second_with_1_mol_per_L_of_etchant_with_its_parts_together": {"ωB97M-V": -13.4, "PBE0-D3(BJ)": -12.5, "r²SCAN-D4": -12.3, "LC-ωPBE-D3(BJ)": -16.7, "ωB97M-V in C-PCM": -11.1}}, {"celsius": 80, "barrier_by_ωB97M-V_kJ_per_mol": 161.7, "log10_of_the_rate_per_second_with_1_mol_per_L_of_etchant_with_its_parts_together": {"ωB97M-V": -11.0, "PBE0-D3(BJ)": -10.3, "r²SCAN-D4": -10.2, "LC-ωPBE-D3(BJ)": -13.8, "ωB97M-V in C-PCM": -9.2}}], "net_reaction": {"about": "That bond's reaction with the neutral reagent, between separate molecules in the continuum with no explicit water, each at 1 mol/L but for water, which is pure. Against eight measured equilibria, ωB97M-V's net reactions are 28 kJ/mol (109%) too favourable for the four in which HF replaces a borate's OH, and 6 (47%) off on average for the rest. Against the NBS tables (Wagman et al., J. Phys. Chem. Ref. Data 11, Suppl. 2, 1982), ωB97M-V in SMD hydrates a lone HF 14 kJ/mol (43%) too weakly, and a water 4 kJ/mol (16%) too strongly, which by itself makes the side with HF too high.", "smiles": "F + [OH][GeH]([OH])[SiH3] >> [OH][GeH]([OH])[F] + [SiH4]", "free_energy_at_25_C_kJ_per_mol": {"ωB97M-V": -70.3, "PBE0-D3(BJ)": -55.2, "r²SCAN-D4": -70.3, "LC-ωPBE-D3(BJ)": -62.8, "CCSD(T)": -62.6, "ωB97M-V in C-PCM": -67.5}, "energy_without_thermal_terms_by_ωB97M-V_kJ_per_mol": -62.1}, "other_saddles_or_held_points": {"about": "These are the structures' own B3LYP-D4 energies, with no thermal terms, above the reactants' complex. None is on the paths above.", "list": [{"between": ["the reactants' complex", "an adduct"], "is_a_saddle": true, "energy_kJ_per_mol": 63.4, "changing_bonds_ang": ["O–H 1.38", "Ge–N 3.06", "F–H 1.03"]}]}, "starts_in_the_search": 8837, "series": ["Ge–SiH₃, with H or OH on the centre, in which what changes is the number of OH groups on the centre", "GeH(OH)₂–SiH₃ with each etchant"], "structures_ang": {"the separate cluster": ["O 0.679 1.794 0.522", "Ge 0.283 0.341 -0.503", "O 1.785 -0.688 -0.559", "Si -1.330 -0.910 0.736", "H 1.128 2.487 0.011", "H -0.002 0.835 -1.933", "H 2.411 -0.379 -1.233", "H -2.564 -0.099 0.873", "H -1.626 -2.170 0.012", "H -0.765 -1.211 2.075"], "the reactants' complex": ["O 0.778 -0.506 1.601", "Ge 0.252 1.231 1.506", "O 0.399 1.758 -0.228", "Si -2.032 1.465 2.210", "F -0.635 -1.887 -1.688", "N 1.850 -1.360 -0.922", "O -1.268 -2.129 0.816", "O 2.629 1.295 -1.699", "O -1.449 0.558 -1.805", "H 0.027 -1.125 1.405", "H 1.365 2.009 2.219", "H -0.306 1.348 -0.800", "H -2.911 0.878 1.170", "H -2.231 0.761 3.500", "H -2.340 2.908 2.371", "H 2.233 -0.513 -1.388", "H 1.689 -1.122 0.077", "H 0.908 -1.613 -1.332", "H 2.507 -2.140 -1.006", "H -1.063 -2.110 -0.163", "H -1.190 -3.058 1.078", "H 2.449 1.616 -2.595", "H 1.833 1.555 -1.166", "H -2.318 0.587 -1.379", "H -1.175 -0.405 -1.781"], "saddle 1": ["O 2.949 0.000 0.610", "Ge 1.802 1.154 -0.247", "O 1.194 0.085 -1.602", "Si 0.142 1.674 1.385", "F -0.309 2.170 -1.638", "N -0.154 -2.117 -0.506", "O -2.672 1.274 -1.472", "O 1.559 -2.058 1.784", "O -2.806 -1.143 -0.240", "H 3.717 -0.245 0.070", "H 2.670 2.262 -0.872", "H 0.488 0.670 -1.973", "H 0.691 1.409 2.741", "H -1.040 0.809 1.171", "H -0.233 3.105 1.292", "H 0.337 -2.224 0.406", "H 0.345 -1.361 -1.033", "H -0.122 -2.998 -1.027", "H -1.147 -1.822 -0.361", "H -1.735 1.658 -1.519", "H -3.203 1.948 -1.023", "H 2.117 -1.332 1.409", "H 1.203 -1.698 2.611", "H -2.766 -0.241 -0.656", "H -3.028 -0.980 0.689"], "intermediate 1": ["O 2.765 0.112 0.435", "Ge 1.486 1.291 -0.355", "O 1.032 0.038 -1.633", "Si 0.140 1.567 1.599", "F -0.071 2.399 -1.264", "N -0.216 -2.139 -0.407", "O -2.473 1.390 -1.382", "O 1.673 -1.986 1.716", "O -2.816 -1.031 -0.151", "H 3.460 -0.151 -0.188", "H 2.450 2.349 -0.919", "H 0.379 0.446 -2.224", "H 0.792 1.001 2.808", "H -1.163 0.886 1.401", "H -0.103 3.015 1.825", "H 0.327 -2.217 0.479", "H 0.257 -1.404 -0.987", "H -0.222 -3.038 -0.897", "H -1.194 -1.822 -0.224", "H -1.555 1.778 -1.357", "H -2.714 1.364 -2.320", "H 2.121 -1.209 1.277", "H 1.417 -1.667 2.595", "H -2.689 -0.148 -0.584", "H -3.082 -0.826 0.757"], "saddle 2": ["O 0.773 -1.348 -0.976", "Ge 1.147 0.139 -1.880", "O 0.309 1.582 -1.220", "Si 2.908 1.519 0.870", "F 0.112 -0.134 -3.312", "N -2.028 -1.791 -0.999", "O -1.753 -0.208 2.125", "O -2.198 0.944 -0.330", "O 0.754 -1.215 1.684", "H 0.818 -1.264 0.023", "H 2.559 0.262 -2.428", "H 0.916 1.858 -0.475", "H 4.281 1.017 0.440", "H 2.794 0.668 2.139", "H 3.365 2.800 1.555", "H -0.985 -1.800 -1.051", "H -2.429 -2.128 -1.880", "H -2.313 -0.803 -0.822", "H -2.347 -2.390 -0.230", "H -1.806 0.436 2.847", "H -1.968 0.298 1.306", "H -2.847 1.635 -0.529", "H -1.326 1.270 -0.668", "H -0.132 -0.823 1.892", "H 1.399 -0.522 1.917"], "intermediate 2": ["O 0.048 2.347 0.867", "Ge -0.972 2.087 -0.547", "O -1.448 0.386 -0.758", "Si -2.590 -0.827 2.089", "F 0.091 2.298 -1.980", "N 0.572 -1.378 -1.649", "O 2.036 0.554 0.960", "O 0.555 -1.791 1.158", "O 2.442 0.777 -1.814", "H 0.784 1.671 0.943", "H -2.072 3.128 -0.661", "H -1.673 -0.066 0.121", "H -3.816 -1.711 1.916", "H -3.303 0.459 2.483", "H -2.192 -1.283 3.486", "H -0.258 -0.758 -1.530", "H 0.414 -2.076 -2.381", "H 0.727 -1.832 -0.730", "H 1.387 -0.778 -1.878", "H 2.312 0.584 0.018", "H 1.581 -0.312 1.068", "H -0.375 -1.484 1.333", "H 0.736 -2.467 1.829", "H 3.237 1.011 -2.317", "H 1.776 1.459 -2.025"], "saddle 3": ["O 1.175 1.123 -0.743", "Ge 1.177 0.097 -2.164", "O -0.320 0.258 -3.105", "Si 2.833 0.316 1.720", "F 1.107 -1.594 -1.511", "N -1.261 -1.899 0.083", "O -0.838 -0.243 2.335", "O -1.136 1.737 0.433", "O -2.461 0.234 -1.384", "H 1.857 0.803 0.161", "H 2.383 0.115 -3.092", "H -1.130 0.271 -2.535", "H 1.988 -0.204 2.873", "H 3.661 1.344 2.463", "H 3.834 -0.816 1.618", "H -1.703 -2.808 0.249", "H -1.078 -1.407 0.990", "H -1.878 -1.290 -0.492", "H -0.371 -2.023 -0.423", "H 0.109 -0.237 2.564", "H -0.959 0.559 1.774", "H -0.260 1.587 -0.027", "H -1.205 2.692 0.584", "H -3.360 0.479 -1.649", "H -2.164 0.908 -0.722"], "the products' complex": ["O -1.557 -0.977 0.686", "Ge -1.584 0.791 0.976", "O -0.105 1.608 0.638", "Si 0.621 -1.927 3.200", "F -2.767 1.373 -0.272", "N 0.056 2.410 -1.900", "O -0.569 -0.039 -3.218", "O 2.039 0.234 0.027", "O 0.428 -1.552 -1.158", "H -0.870 -1.242 0.029", "H -2.300 1.030 2.304", "H 1.233 0.756 0.343", "H 1.580 -2.295 4.273", "H 0.528 -0.450 3.124", "H -0.708 -2.500 3.524", "H -0.188 1.569 -2.470", "H -0.594 3.172 -2.113", "H 1.008 2.714 -2.130", "H -0.012 2.140 -0.858", "H -1.527 -0.180 -3.234", "H -0.232 -0.655 -2.522", "H 2.479 -0.078 0.832", "H 1.107 -2.471 1.910", "H 1.137 -0.992 -0.737", "H 0.800 -2.441 -1.254"]}, "run_times": ["search by a learned potential (OrbMol-v2) plus a model of solvation (25 atoms): 961 s on 32 vCPUs (Intel Xeon).", "convergence of saddles, with the descents to their ends, by B3LYP-D4 in C-PCM water, in PySCF, 9 runs (25 atoms): 131 to 1,305 s each on 8 vCPUs (AMD EPYC, Intel Xeon).", "relaxation of the lowest candidates by B3LYP-D4 in C-PCM water, in PySCF, 5 runs (25 atoms): 39 to 563 s each on 8 vCPUs (AMD EPYC, Intel Xeon).", "vibrations by B3LYP-D4 in C-PCM water, in PySCF, 7 runs (25 atoms): 750 to 949 s each on 16 vCPUs (AMD EPYC, Intel Xeon).", "search by a learned potential (OrbMol-v2) plus a model of solvation, 4 runs (2 to 10 atoms): 11 to 291 s each on 4 vCPUs (AMD EPYC).", "relaxation of the lowest candidates by B3LYP-D4 in C-PCM water, in PySCF, 5 runs (2 to 15 atoms): 12 to 152 s each on 4 vCPUs (AMD EPYC).", "vibrations by B3LYP-D4 in C-PCM water, in PySCF, 5 runs (2 to 15 atoms): 7 to 250 s each on 4 vCPUs (AMD EPYC, Intel Xeon).", "search by a learned potential (OrbMol-v2) plus a model of solvation (15 atoms): 397 s on 16 vCPUs (AMD EPYC).", "def2-TZVPD single points in PySCF, in four functionals in SMD water, and in ωB97M-V also in C-PCM and a vacuum, 12 runs (2 to 25 atoms): 11 to 796 s each on 4 vCPUs (AMD EPYC, Intel Xeon)."]}